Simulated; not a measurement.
{"formula": "SrCaAu2As2", "space_group": "P-3m1", "property": "band gap", "method": {"name": "HSE06, without phonons or spin–orbit coupling, but for the values that name the coupling", "program": "dft", "known_error": "In our tests HSE06 closed several narrow gaps, of up to 0.3 eV, and an optical one of 0.75 eV. A zero can also be false where the real crystal has a lower symmetry."}, "structure": {"cell": {"a": 4.449, "c": 8.232}, "sites": [["Sr", "1a", 0, 0, 0], ["Ca", "1b", 0, 0, 0.5], ["Au", "2d", "1/3", "2/3", 0.2674], ["As", "2d", "1/3", "2/3", 0.7426]], "relaxed_in": "r²SCAN", "starting_structure": "a calculated one from the Open Quantum Materials Database"}, "values": {"band_gap_eV": 0.0, "band_gap_with_spin_orbit_eV": 0.0}, "ground_state": {"method": "r²SCAN", "program": "dft", "energy_above_hull_meV_per_atom": 0, "band_gap_eV": 0.0, "band_gap_with_spin_orbit_eV": 0.0, "magnetic_order": "none"}, "notes_on_the_results": {"notes": ["The valence and conduction bands overlap, by at least 0.35 eV.", "When HSE06 is made self-consistent with spin–orbit coupling, any gap is still under 0.05 eV."]}, "run_times": {"this_property": ["HSE06 single point with band energies (6 atoms, 144 k-points, bands at 5 k-points): 75 s on 16 vCPUs (AMD EPYC).", "HSE06+SOC single point with band energies (6 atoms, 144 k-points, bands at 2 k-points): 4.6 min on 16 vCPUs (AMD EPYC).", "Together these used 93 vCPU-minutes."]}}